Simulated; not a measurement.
{"formula": "SrAu4Sb", "space_group": "F-43m", "property": "electric field gradients and quadrupole couplings", "method": {"name": "r²SCAN", "program": "dft", "known_error": "These runs use's own PAW data, which differ from the ground state's."}, "notes": ["The gradients are for atoms at rest. Vzz is the tensor's principal value of largest size. A coupling is the size of eQVzz/h, for the isotope's tabulated quadrupole moment Q (Stone, IAEA, INDC(NDS)-0833, 2021).", "Spin–orbit coupling is left out, which can move the gradients at and beside Au and Sb. In our tests it moved some heavy elements' by next to nothing, and Bi's in Bi₂Se₃ by over half."], "values": {"sites": {"Sr": {"Vzz_1e21_V_per_m2": 0.0}, "Au": {"Vzz_1e21_V_per_m2": -24.9, "asymmetry": 0.0, "Vzz_axis": "along ⟨111⟩", "isotope": "197Au", "quadrupole_coupling_size_MHz": 329, "highest_NQR_line_MHz": 164}, "Sb": {"Vzz_1e21_V_per_m2": 0.0}}}, "structure": {"cell": {"a": 8.042}, "sites": [["Sr", "4a", 0, 0, 0], ["Au", "16e", 0.6252, 0.6252, 0.6252], ["Sb", "4c", 0.25, 0.25, 0.25]], "relaxed_in": "r²SCAN", "starting_structure": "a calculated one from the Alexandria database"}, "ground_state": {"method": "r²SCAN", "program": "dft", "energy_above_hull_meV_per_atom": 93, "magnetic_order": "none"}, "notes_on_the_results": {"notes": ["Among the atoms of Au, Vzz lies along 4 different directions.", "By Löwdin's projections in the DFT code, Au's d orbitals hold 9.73 electrons, and dxy + dx²−y² − (dxz + dyz)/2 − dz² is +0.02, with z along the axis of Vzz. These counts move charge from anions to cations, so they compare only between sites with like neighbours, and to about 0.03 electron. A positive imbalance makes Vzz more positive, but uneven p orbitals, which aren't counted, often outweigh it.", "The gradient at Au is less sure than the known error says. Those of linear gold(I) were 11 to 38% too small, and those of square-planar gold(III) up to 1.9 mm/s off, most of all where the measured one is near zero."]}, "run_times": {"this_property": ["r²SCAN single point with electric field gradients (6 atoms, 15×15×15 k-mesh): 94 s on 4 vCPUs (Intel Xeon).", "r²SCAN single point with electric field gradients on a coarser k-mesh as a check (6 atoms, 11×11×11 k-mesh): 33 s on 4 vCPUs (Intel Xeon).", "r²SCAN single point (6 atoms, 9×9×9 k-mesh): 12 s on 4 vCPUs (AMD EPYC).", "Together these used 9.3 vCPU-minutes."]}}